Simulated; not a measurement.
{"formula": "Ca2La3Mg3", "space_group": "Immm", "property": "orbital make-up of the electronic states", "method": {"name": "r²SCAN, with Löwdin's projections of the states", "program": "our DFT code", "known_error": "In our tests on 61 crystals, our DFT code and VASP agreed within 0.05 eV on a centre and 1 point on a share nine times in ten, but another choice of orbitals often changes a share by 10 to 60% of itself, and typically moves a centre by 0.1 eV, or by 0.3 for an early metal's d and 0.7 for a metal's p."}, "notes": ["Our DFT code projects the states on free atoms' orbitals, made orthogonal by Löwdin's method, and our own script averages over energy, so counts and shares are approximate.", "A shell's centre is the mean energy of the middle 80% of its filled states, over all its element's atoms, and its marks are the means around their 10% and 90% points. Its count includes its share of the bonds, so a formally empty shell has one too.", "Energies are from the Fermi level, and states are counted down to −12 eV, or −17 for La 5d. A shell may have gaps between its marks, so its centre is a mean and needn't be a level. Weight in a distant band can pull a mark far out, and the centre too.", "Densities of states are of both spins, and are converged to about 5%, except beside narrow peaks and in dips. Those at the Fermi level are averaged over about 0.1 eV, so beside a steep edge they take in its tail.", "The rest of the states lies in shells that aren't named, such as most elements' outer s, or in no orbital, as between the atoms. Most metals' empty p shells aren't projected on, so their neighbours' counts and shares take in part of that weight.", "The empty d shell of Ca is projected on for the shares, and not for the counts.", "The d shells of Ca and La are wide enough to take in part of the neighbours' states, so their weight in the filled states and at the Fermi level can be too high.", "The f shell of La is empty in the free atom, so its count is mixed in from other states, and its weight in the filled states and at the Fermi level depends much on the projection.", "The remaining notes are on the crystal's structure and ground state.", "r²SCAN can give a metal moments that are too large, or that the real one lacks, and can choose the wrong order."], "caution": "The crystal's structure or ground state is in some doubt; see the notes after the results.", "structure": {"cell": {"a": 3.969, "b": 5.799, "c": 23.758}, "sites": [["Ca", "4i", 0, 0, 0.2335], ["La", "2a", 0, 0, 0], ["La", "4j", 0.5, 0, 0.3819], ["Mg", "2c", 0.5, 0.5, 0], ["Mg", "4j", 0.5, 0, 0.1176]], "relaxed_in": "r²SCAN", "starting_structure": "a calculated one from the Alexandria database"}, "values": {"filled_shells": {"La 5d": {"electrons_per_atom": 2.8, "centre_eV": -1.01, "lower_mark_eV": -2.6, "upper_mark_eV": -0.2}, "La 4f": {"electrons_per_atom": 0.1, "centre_eV": -0.61, "lower_mark_eV": -1.7, "upper_mark_eV": -0.1}}, "states_at_the_fermi_level_per_eV_per_atom": 0.98, "mean_states_per_eV_per_atom_in_ranges_from_the_fermi_level": {"−1.5 to 0 eV": 0.89, "−0.3 to 0 eV": 0.9, "0 to 0.3 eV": 1.21, "0 to 1.5 eV": 1.2}, "shares_at_the_fermi_level_percent": {"La 5d": 55, "Ca 3d": 19, "La 4f": 4, "the rest": 22}, "states_at_the_fermi_level_per_eV_per_atom_of_its_element": {"Ca 3d": 0.74, "La 5d": 1.44, "La 4f": 0.12}}, "ground_state": {"method": "r²SCAN", "program": "our DFT code", "energy_above_hull_meV_per_atom": 48, "magnetic_order": "ferrimagnetic", "kind_of_order_is_decided_in_this_method": false}, "notes_on_the_results": {"notes": ["Within 1.5 eV of the Fermi level the density of states, per eV and atom and averaged over about 0.1 eV, is highest (2.59) at the upper end of that range. Within 1.5 eV of the Fermi level it is lowest (0.43) at the lower end of that range.", "The remaining notes are on the crystal's structure and ground state.", "The magnetic order is undecided, since the lowest states are too close to rank with confidence."]}, "run_times": {"this_property": ["Our DFT code, r²SCAN single point with density of states, 2 runs (8 atoms, 9×9×9 k-mesh, 17×17×17 k-mesh for the density of states, spin-polarised): 2.9 to 3.0 min each on 16 vCPUs (AMD EPYC).", "Of these, the runs added for the analysis of the shells (methods run: r²SCAN) used 48 vCPU-minutes.", "Of these, the runs added for the analysis of the Fermi level (methods run: r²SCAN) used 47 vCPU-minutes.", "A calculation may also rest on runs that weren't added for it."]}}